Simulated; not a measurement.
{"formula": "AgZn3InS5", "space_group": "P1", "property": "large polarons", "method": {"name": "r²SCAN, by Fröhlich's model and Feynman's solution of it, from the band masses, the Born charges and the vibrations at Γ", "program": "dft", "known_error": "In our tests on six simple semiconductors and halides, the electrons' coupling lay within 20% of the value that follows from measurements in five (listed by Devreese, arXiv:cond-mat/0004497) and was half of it in CuCl (whose measured phonon we took from memory), and holes, edges of d or f bands and compounds of Pb, Bi or Po weren't tested."}, "notes": ["Spin–orbit coupling is left out. Where an edge is made of the levels of In, other than s levels, it can change that carrier's mass severalfold, and the other values change with the mass.", "Masses are in electron masses, at the polar phonons' energy from each band edge, and α is the Fröhlich coupling. The model leaves out short-range forces, which can trap a carrier whatever its α.", "The remaining notes are on the crystal's structure and ground state.", "r²SCAN puts Cu's and Ag's filled d levels too high, so such a compound's gap is typically 0.6 to 1.1 eV too narrow, and can close."], "values": {"electron_frohlich_coupling": 0.497, "electron_polaron_binding_meV": 19, "electron_polaron_mass_m_e": 0.21, "hole_frohlich_coupling": 1.2, "hole_polaron_binding_meV": 47, "hole_polaron_mass_m_e": 1.4, "mean_longitudinal_polar_phonon_meV": 38}, "structure": {"cell": {"a": 6.433, "b": 6.788, "c": 10.397, "alpha": 70.84, "beta": 89.95, "gamma": 89.91}, "sites": [["Ag", "1a", 0, 0, 0], ["Ag", "1a", 0.498, 0.5224, 0.6046], ["Zn", "1a", 0.0013, 0.1942, 0.5921], ["Zn", "1a", 0.4951, 0.9396, 0.7926], ["Zn", "1a", 0.4966, 0.3366, 0.0077], ["Zn", "1a", 0.496, 0.1272, 0.4069], ["Zn", "1a", 0.9893, 0.3921, 0.2111], ["Zn", "1a", 0.9945, 0.8012, 0.4052], ["In", "1a", 0.4966, 0.7371, 0.1987], ["In", "1a", 0.9962, 0.603, 0.803], ["S", "1a", 0.3585, 0.8151, 0.3969], ["S", "1a", 0.3602, 0.1768, 0.5982], ["S", "1a", 0.3605, 0.3867, 0.2072], ["S", "1a", 0.3802, 0.6019, 0.8181], ["S", "1a", 0.3932, 0.0177, 0.9891], ["S", "1a", 0.8579, 0.9498, 0.785], ["S", "1a", 0.8591, 0.3456, 0.0143], ["S", "1a", 0.8622, 0.1266, 0.4004], ["S", "1a", 0.8807, 0.7168, 0.2165], ["S", "1a", 0.8926, 0.5239, 0.596]], "relaxed_in": "r²SCAN", "starting_structure": "a calculated one from the Materials Project"}, "ground_state": {"method": "r²SCAN", "program": "dft", "energy_above_hull_meV_per_atom": 15, "magnetic_order": "none"}, "notes_on_the_results": {"notes": ["ε∞ is 5.78 and ε₀ is 8.88, and 1/ε∞ − 1/ε₀, as a mean over directions, is 0.0604. The longitudinal polar modes that screen most lie between 32 and 43 meV.", "Electrons, at Γ: the conductivity mass is 0.19, and α uses ⟨√m⟩² = 0.19. Summed over the polar modes, α is 0.50, and with a mean phonon of 38 meV the length √(ħ/2mω) is 22.9 Å. The polaron is bound by 19.2 meV, and its mass is 0.21.", "Holes, at Γ: the conductivity mass is 1.0, and α uses ⟨√m⟩² = 1.1. Summed over the polar modes, α is 1.20, and with a mean phonon of 38 meV the length √(ħ/2mω) is 9.5 Å. The polaron is bound by 46.8 meV, and its mass is 1.4. With the band's anisotropy, the coupling adds to the polaron's mass, to first order, as α = 1.66 would in a round band. By direction and band, the masses run from about 0.22 to 3.0 or more, so one mass stands for them only roughly.", "Each band within 0.12 eV of an edge is calculated out to 0.4 Å⁻¹ from it, and interpolated smoothly between the calculated directions. The conductivity mass is from the carriers' mean squared speed in those bands, by Boltzmann's weights. Their kT is set to two fifths of the phonons' energy, so that a parabolic band's current would be carried at that energy.", "For the coupling and the range of masses, a band is taken as a parabola in each direction, which understates α and the polaron's mass where it flattens further out. Where it doesn't reach the phonons' energy, the parabola is fitted where it comes nearest to that, and is rough. In the coupling, a split-off band counts by its Boltzmann factor at 300 K, or is left out if it's over 0.04 eV away and flat in some direction. A polaron's mass is the conductivity mass times the factor that Feynman's whole solution gives for the ellipsoid that best fits its band."]}, "run_times": {"this_property": ["r²SCAN DFPT Γ-point phonons, permittivity and Born charges with their ground state (20 atoms, 36 k-points, further k-points of its own for the field's response): 11 s on one H100 GPU.", "r²SCAN single point with band energies (20 atoms, 24 k-points, bands at 189 k-points): 46 s on 16 vCPUs (AMD EPYC).", "Together these used 12 vCPU-minutes and 11 s of an H100."]}}